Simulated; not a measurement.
{"formula": "NiPdCuAl", "space_group": "F-43m", "property": "plasma frequency and Fermi velocity", "method": {"name": "r²SCAN", "program": "The DFT code and BoltzTraP2 26.3.1", "known_error": "In our tests on 28 metals, its plasma frequencies missed the measured ones by 13% in the median and were mostly too high, most of all in the magnets Fe and FeSn, at 1.7 and 2.6 times the measured."}, "notes": ["BoltzTraP2 interpolated the bands from 145 irreducible k-points. The sums over the Fermi surface are at 300 K, without spin–orbit coupling. The plasma frequency is Drude's, unscreened. All electrons are taken to have one mean free path λ, which isn't calculated. Correlations that make electrons heavier are left out."], "values": {"plasma_frequency_eV": 6.66, "rms_fermi_velocity_1e5_m_per_s": 6.5, "resistivity_times_mean_free_path_1e-16_ohm_m2": 7.69}, "structure": {"cell": {"a": 5.848}, "sites": [["Ni", "4a", 0, 0, 0], ["Pd", "4b", 0.5, 0.5, 0.5], ["Cu", "4c", 0.25, 0.25, 0.25], ["Al", "4d", 0.75, 0.75, 0.75]], "relaxed_in": "r²SCAN", "starting_structure": "a calculated one from the Alexandria database"}, "ground_state": {"method": "r²SCAN", "program": "dft", "energy_above_hull_meV_per_atom": 63, "magnetic_order": "none"}, "notes_on_the_results": {"notes": ["On their own k-mesh, these sums have 0.50 states per eV and atom at the Fermi level."]}, "run_times": {"this_property": ["r²SCAN single point with band energies, 3 runs (4 atoms, 1,024 k-points): from 7 s (bands at 56 k-points) to 16 s (bands at 320 k-points) on 4 vCPUs (Intel Xeon), summing to 35 s.", "BoltzTraP2, band interpolation and Boltzmann transport, 2 runs (4 atoms, 3 bands): 8 s (56 irreducible k-points) and 10 s (145 irreducible k-points) on 4 vCPUs (AMD EPYC).", "Together these used 3.5 vCPU-minutes."]}}